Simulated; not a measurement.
{"formula": "MnGa4", "space_group": "Im-3m", "property": "orbital make-up of the electronic states", "method": {"name": "r²SCAN, with Löwdin's projections of the states", "program": "our DFT code", "known_error": "In our tests on 61 crystals, our DFT code and VASP agreed within 0.05 eV on a centre and 1 point on a share nine times in ten, but another choice of orbitals often changes a share by 10 to 60% of itself, and typically moves a centre by 0.1 eV, or by 0.3 for an early metal's d and 0.7 for a metal's p."}, "notes": ["Our DFT code projects the states on free atoms' orbitals, made orthogonal by Löwdin's method, and our own script averages over energy, so counts and shares are approximate.", "A shell's centre is the mean energy of the middle 80% of its filled states, over all its element's atoms, and its marks are the means around their 10% and 90% points. Its count includes its share of the bonds, so a formally empty shell has one too.", "Energies are from the Fermi level, and states are counted down to −12 eV, or −17 for Ga 4s and Ga 4p. A shell may have gaps between its marks, so its centre is a mean and needn't be a level. Weight in a distant band can pull a mark far out, and the centre too.", "Densities of states are of both spins, and are converged to about 5%, except beside narrow peaks and in dips. Those at the Fermi level are averaged over about 0.1 eV, so beside a steep edge they take in its tail.", "The rest of the states lies in shells that aren't named, such as most elements' outer s, or in no orbital, as between the atoms. Most metals' empty p shells aren't projected on, so their neighbours' counts and shares take in part of that weight.", "The remaining notes are on the crystal's structure and ground state.", "r²SCAN can give a metal moments that are too large, or that the real one lacks, and can choose the wrong order."], "values": {"filled_shells": {"Mn 3d": {"electrons_per_atom": 6.0, "centre_eV": -2.5, "lower_mark_eV": -4.3, "upper_mark_eV": -1.1}, "Ga 4s": {"electrons_per_atom": 1.1, "centre_eV": -6.54, "lower_mark_eV": -9.8, "upper_mark_eV": -3.1}, "Ga 4p": {"electrons_per_atom": 2.0, "centre_eV": -3.77, "lower_mark_eV": -8.5, "upper_mark_eV": -1.0}}, "states_at_the_fermi_level_per_eV_per_atom": 0.22, "mean_states_per_eV_per_atom_in_ranges_from_the_fermi_level": {"−1.5 to 0 eV": 0.32, "−0.3 to 0 eV": 0.21, "0 to 0.3 eV": 0.25, "0 to 1.5 eV": 0.53}, "shares_at_the_fermi_level_percent": {"Ga 4p": 69, "Mn 3d": 25, "Ga 4s": 4, "the rest": 1}, "states_at_the_fermi_level_per_eV_per_atom_of_its_element": {"Mn 3d": 0.28, "Ga 4s": 0.011, "Ga 4p": 0.19}}, "structure": {"cell": {"a": 5.568}, "sites": [["Mn", "2a", 0, 0, 0], ["Ga", "8c", 0.25, 0.25, 0.25]], "relaxed_in": "r²SCAN", "starting_structure": "a calculated one from the Materials Project"}, "ground_state": {"method": "r²SCAN", "program": "our DFT code", "energy_above_hull_meV_per_atom": 0, "magnetic_order": "antiferromagnetic"}, "notes_on_the_results": {"notes": ["Within 1.5 eV of the Fermi level the density of states, per eV and atom and averaged over about 0.1 eV, is highest (0.87) at +1.40 eV. Within 1.5 eV of the Fermi level it is lowest (0.20) at −0.35 eV."]}, "run_times": {"this_property": ["Our DFT code, r²SCAN single point with density of states (10 atoms, 7×7×7 k-mesh, 12×12×12 k-mesh for the density of states, spin-polarised): 19 s on 16 vCPUs (AMD EPYC)."]}}